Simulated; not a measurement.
{"formula": "Zn2PN3", "space_group": "Cmc2_1", "property": "relaxed structure and ground state", "method": {"name": "vdW-DF3-opt2", "program": "VASP 6.6.1", "in_general": "The crystal is relaxed with density functional theory in VASP, a plane-wave PAW code, using vdW-DF3-opt2, a nonlocal van der Waals functional, with spin. DFT starts from a learned potential's guess (PET-MAD or PET-OMat) where that lies near the starting structure, and from the starting structure too where the guess goes far. A few collinear magnetic orders are tried wherever a moment survives, and the relaxation keeps the starting symmetry unless such an order lowers it. All this is at 0 K, for perfectly ordered crystals, without zero-point energy, spin–orbit coupling or a Hubbard U. VASP gives the energies, forces and stresses, and our own optimiser moves the atoms and the cell, with the stress corrected for the finite cutoff."}, "structure": {"cell": {"a": 9.339, "b": 5.459, "c": 4.964}, "sites": [["Zn", "8b", 0.1647, 0.1589, 0], ["P", "4a", 0, 0.3402, 0.4856], ["N", "4a", 0, 0.3799, 0.8322], ["N", "8b", 0.1451, 0.1956, 0.402]], "relaxed_in": "vdW-DF3-opt2", "starting_structure": "a calculated one from the Materials Project", "before_relaxation": {"space_group": "Cmc2_1", "cell": {"a": 9.332, "b": 5.45, "c": 4.93}, "sites": [["Zn", "8b", 0.1648, 0.1592, 0], ["P", "4a", 0, 0.3404, 0.4871], ["N", "4a", 0, 0.3821, 0.8326], ["N", "8b", 0.1441, 0.1962, 0.4048]]}}, "values": {"volume_Å3_per_atom": 10.54, "density_g_per_cm3": 5.35, "formation_energy_eV_per_atom": -0.506, "band_gap_eV": 2.63, "least_direct_gap_eV": 3.33, "magnetic_order": "none"}, "notes_on_the_results": {"notes": ["Relaxed Zn₂PN₃: space group Cmc2_1, 12 atoms in the primitive cell, 10.54 Å³ per atom, 5.35 g/cm³", "Neighbours: Zn has 4 N (1 at 2.00, 2 at 2.01 and 1 at 2.12 Å) [ZnN₄ tetrahedron, angles 105 to 114°]. P has 4 N (2 at 1.62, 1 at 1.71 and 1 at 1.73 Å). N1 has 2 P at 1.71 and 1.73 Å (124° apart) and 2 Zn at 2.12 Å. N2 has 1 P at 1.62 Å and 3 Zn (1 at 2.00 and 2 at 2.01 Å). The shortest Zn–Zn distance is 3.03 Å.", "Formation energy: −0.506 eV per atom, from hcp Zn (space group P6_3/mmc), black P (space group Cmce; measured enthalpies usually start from red P or else from white P, which lies higher) and N₂ molecules.", "Magnetism: no moments survive from a start with parallel spins.", "Band gap (vdW-DF3-opt2): 2.63 eV, indirect, from a point near k = (1, 0.32, 0) to Γ. The least direct gap is 3.33 eV, at Γ. Here k is in the reciprocal axes of the conventional cell."]}, "run_times": {"this_calculation": ["VASP, vdW-DF3-opt2 single point, 2 runs (12 atoms): 34 s (48 k-points, spin-polarised, light settings) and 65 s (144 k-points) on 16 vCPUs (Intel Xeon).", "The learned potential PET-OMat, finite-difference Hessian to precondition DFT's relaxation (12 atoms): 14 s on 4 vCPUs (AMD EPYC).", "VASP, vdW-DF3-opt2 relaxation (12 atoms, 48 k-points, 3 steps): 85 s on 16 vCPUs (Intel Xeon).", "VASP, vdW-DF3-opt2 single point with band energies (12 atoms, 72 k-points, bands at 135 k-points): 84 s on 16 vCPUs (Intel Xeon).", "Together these used 72 vCPU-minutes."]}}